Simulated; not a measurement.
{"formula": "Ti4W2C3P3", "space_group": "C2/c", "property": "plasma frequency and Fermi velocity", "method": {"name": "r²SCAN", "program": "The DFT code and BoltzTraP2 26.3.1", "known_error": "In our tests on 28 metals, its plasma frequencies missed the measured ones by 13% in the median and were mostly too high, most of all in the magnets Fe and FeSn, at 1.7 and 2.6 times the measured."}, "notes": ["BoltzTraP2 interpolated the bands from 4221 irreducible k-points. The sums over the Fermi surface are at 300 K, without spin–orbit coupling. The plasma frequency is Drude's, unscreened. All electrons are taken to have one mean free path λ, which isn't calculated. Correlations that make electrons heavier are left out."], "values": {"plasma_frequency_eV": 2.99, "rms_fermi_velocity_1e5_m_per_s": 3.67, "resistivity_times_mean_free_path_1e-16_ohm_m2": 22.0, "lowest_plasma_frequency_eV": 2.73, "highest_plasma_frequency_eV": 3.17, "resistivity_times_mean_free_path_along_best_axis_1e-16_ohm_m2": 19.8, "resistivity_times_mean_free_path_along_worst_axis_1e-16_ohm_m2": 26.4}, "structure": {"cell": {"a": 9.584, "b": 5.55, "c": 11.701, "beta": 105.86}, "sites": [["Ti", "8f", 0.1172, 0.0807, 0.102], ["Ti", "8f", 0.2146, 0.085, 0.398], ["W", "8f", 0.0539, 0.4144, 0.905], ["C", "4c", 0.25, 0.25, 0], ["C", "8f", 0.0845, 0.2462, 0.4999], ["P", "4e", 0, 0.9152, 0.25], ["P", "8f", 0.1662, 0.4172, 0.2504]], "relaxed_in": "r²SCAN", "starting_structure": "a calculated one from the Open Quantum Materials Database"}, "ground_state": {"method": "r²SCAN", "program": "dft", "energy_above_hull_meV_per_atom": 0, "magnetic_order": "none"}, "notes_on_the_results": {"notes": ["The plasma frequency is 3.17 eV at 6° from the normal to the bc plane, 3.07 along b and 2.73 at 6° from c, with a root mean square of 2.99. On their own k-mesh, these sums have 0.32 states per eV and atom at the Fermi level.", "The resistivity times λ is 19.8 × 10⁻¹⁶ Ω m² at 7° from a, 20.9 along b and 26.4 at 7° from the normal to the ab plane, with a harmonic mean of 22.0."]}, "run_times": {"this_property": ["r²SCAN single point with band energies, 14 runs (24 atoms, 144 k-points): from 20 s (bands at 85 k-points) to 71 s (bands at 844 k-points) on 16 vCPUs (AMD EPYC), summing to 12 min.", "BoltzTraP2, band interpolation and Boltzmann transport, 4 runs (24 atoms): from 3 s (8 bands, 85 irreducible k-points) to 9 s (9 bands, 1,514 irreducible k-points) on 4 vCPUs, summing to 18 s.", "BoltzTraP2, band interpolation and Boltzmann transport (24 atoms, 9 bands, 4,221 irreducible k-points): 46 s on 32 vCPUs (AMD EPYC).", "Together these used 3.5 vCPU-hours."]}}